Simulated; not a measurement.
{"formula": "CrUOSe2", "space_group": "C2/m", "property": "Bader charges", "method": {"name": "r²SCAN, with Bader's analysis of the density", "program": "our DFT code", "known_error": "In our tests on over 100 crystals, our DFT code's and VASP's mean charges of an element differed by 0.01 e in the median, and by about 0.3 e at most, in perchlorates, where our DFT code's match a calculation with all the electrons."}, "notes": ["Sites are numbered by element in the order of the structure's list, and are given only where an element's atoms differ by 0.05 e or more.", "A Bader charge is not an oxidation state: in a salt it's usually smaller, and in an alloy it also counts how the atoms share the space.", "Our own script averages the atoms' charges, and gives any maximum of the density on a bond between two like atoms of a non-metal or metalloid to those atoms.", "Electrons between the atoms, as in an electride, count as an atom's unless the density has a maximum there.", "The values leave out spin–orbit coupling.", "The remaining notes are on the crystal's structure and ground state.", "A partly filled 5f shell has several states in r²SCAN, and a calculation can end in one that is up to 0.1 eV per atom above the lowest, with another gap and another ranking of the magnetic orders.", "The ground state's moments on uranium are the spins alone, without the orbital moments that spin–orbit coupling brings. The real moments on uranium, and their order, may be quite different, or they may vanish.", "r²SCAN puts the filled 5f levels of uranium too high and the empty ones too low, which can close a gap, and then makes its magnetic order unreliable.", "Without a U, r²SCAN can turn an insulating sulfide or selenide with moments into a metal, as r²SCAN did GaV₄S₈ in our tests, though most such metals had no gap in HSE06 either.", "r²SCAN can give a metal moments that are too large, or that the real one lacks, and can choose the wrong order.", "r²SCAN puts the magnetic metals Cr, Fe and Co too low in energy beside many of their compounds, so this crystal's energy above the hull may be too high."], "structure": {"cell": {"a": 11.521, "b": 3.829, "c": 8.345, "beta": 91.51}, "sites": [["Cr", "2a", 0, 0, 0], ["Cr", "2d", 0, 0.5, 0.5], ["U", "4i", 0.2296, 0, 0.3019], ["O", "4i", 0.331, 0, 0.5589], ["Se", "4i", 0.0515, 0, 0.7035], ["Se", "4i", 0.3565, 0, 0.9624]], "relaxed_in": "r²SCAN", "starting_structure": "a guess, made by putting other elements into another crystal's structure, and relaxing or resizing it with learned potentials"}, "values": {"mean_charges_e": {"Cr": 1.28, "U": 2.11, "O": -1.33, "Se": -1.03}, "charges_of_unlike_sites_e": {"Cr1": 1.19, "Cr2": 1.37, "Se1": -1.06, "Se2": -1.0}, "mean_basin_volumes_Å3": {"Cr": 10.5, "U": 19.2, "O": 11.8, "Se": 25.3}}, "ground_state": {"method": "r²SCAN", "program": "our DFT code", "energy_above_hull_meV_per_atom": 21, "magnetic_order": "ferromagnetic"}, "run_times": {"this_property": ["Our DFT code, r²SCAN single point with Bader charges (10 atoms, 640 k-points, spin-polarised): 2.9 min on 16 vCPUs (Intel Xeon)."]}}